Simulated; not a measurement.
{"material": "PtTe on 6H-SiC(0001)", "family": "contacts to silicon carbide", "design": {"semiconductor": "6H-SiC", "face": "(0001)", "contact": "PtTe"}, "name": "PtTe on 6H-SiC(0001)", "semiconductor": "6H-SiC", "semiconductor_face": "(0001)", "contact": "PtTe", "contact_structure": "relaxed from COD 8104022", "contact_space_group": "R-3m", "spin": "none, so any magnetic order is left out", "terminating_element": null, "segregated_element": null, "method": "Periodic cells of alternating semiconductor and contact, each with two interfaces and its own orientation of the contact, which takes the strain. The learned potential PET-MAD chose each cell's endings and arrangement. Our DFT code then relaxed all but the semiconductor's middle in r²SCAN (PAW, 480 eV). A barrier joins r²SCAN's Fermi level to the bulk's HSE06 band edges through the electrostatic potential in that middle, with spin–orbit coupling in the valence edge. It is the named face's, and the interface energy is the mean of that face's and the opposite one's. The interface energy is against the bulk semiconductor and the strained contact, whose strain energy is the learned potential's, at the chemical potentials given, which are in the middle of any range that is left free, and against the pure element for any added atoms. That with no reservoir has each cell at the potentials that favour it least, of those that the two crystals allow. A relaxation has settled once its forces are under 0.12 eV/Å and the next step promises under 0.03 eV, or once they are under 0.35 eV/Å and two steps have gained under 0.03 eV.", "check_against_measurements": {"summary": "This method failed its comparison with measurements on such contacts. Against 8 published barriers of cleanly laid or reacted contacts on bare 6H-SiC, it was 0.39 eV off (root mean square), and 0.18 eV too high on average. Seven more, on oxygen-covered 3C-SiC, were 0.71 eV too low. Over all 15, the difference between two contacts was 0.51 eV off, which is worse than the 0.41 eV of predicting none, and had the right sign in only 12 of 23 pairs that differ by 0.2 eV or more. Most compounds, and interface energies, are unchecked. The calculated gaps are 0.11 to 0.14 eV under the measured ones in Hara's thesis (Kyoto University). So these values are this method's, and aren't known to be a real contact's.", "properties": {}}, "notes": ["with one cell, the barrier is that of the arrangement found, and another search could give a different one", "on this polar face the barrier is rough, as the potential's slope in the semiconductor's middle is followed in a straight line to the face", "every interface is clean and at 0 K; the search lets the outer 3 to 4 Å of each crystal mix, which for a reactive metal can take up most or all of the contact, as that may be only 11 Å thick", "the search is short and can miss the lowest arrangement, and the barriers have no image lowering or band bending", "the k-mesh is shifted to leave out the zone's centre, so states at a band's very edge aren't sampled; a negative barrier means that the Fermi level lies in the band, and its size is rough", "VASP supplied the band edges' small steps from the k-mesh to the true extrema, and the spin–orbit shift", "the search could add or remove outer atoms, so the element that meets the contact needn't be the one that usually ends this face"], "electron_barrier_eV": 0.77, "hole_barrier_eV": 2.14, "hse06_band_gap_eV": 2.91, "interface_energy_J_per_m2": 0.59, "interface_energy_with_no_reservoir_J_per_m2": 1.1, "values_are": "means over the cells", "cells_without_a_result": 0, "barrier_standard_error_eV": 0.27, "barrier_standard_error_is": "from the 0.27 eV by which such a contact's cells usually scatter", "chemical_potentials_against_the_elements_eV": {"Si": -0.36, "C": -0.36, "Pt": -0.38, "Te": -0.38}, "cells": [{"contact_face": "(0001)", "contact_strains_percent": [2.3, 2.3], "area_angstrom2": 57.4, "formula": "C63Pt19Si70Te16", "electron_barrier_eV": 0.77, "hole_barrier_eV": 2.14, "interface_energy_J_per_m2": 0.59, "rough_electron_barrier_at_the_opposite_face_eV": 0.62, "k_mesh": [4, 4, 1], "largest_force_eV_per_angstrom": 0.1, "relaxation_settled": true, "thickest_mixed_layer_angstrom": 0.0, "contact_atoms": 35, "contact_atoms_over_3.6_angstrom_from_the_semiconductors": 22, "structure_from_the_learned_potential": {"lattice_angstrom": [[-1.538, 7.993, 0.0], [-6.153, -5.329, 0.0], [2.297, -1.326, 38.683]], "species": ["Pt", "Pt", "Te", "Te", "Te", "Te", "Pt", "Pt", "Pt", "Pt", "Pt", "Pt", "Si", "Si", "Si", "Si", "Si", "Si", "Si", "C", "C", "C", "C", "C", "C", "C", "Si", "Si", "Si", "Si", "Si", "Si", "Si", "C", "C", "C", "C", "C", "C", "C", "Si", "Si", "Si", "Si", "Si", "Si", "Si", "C", "C", "C", "C", "C", "C", "C", "Si", "Si", "Si", "Si", "Si", "Si", "Si", "C", "C", "C", "C", "C", "C", "C", "Si", "Si", "Si", "Si", "Si", "Si", "Si", "C", "C", "C", "C", "C", "C", "C", "Si", "Si", "Si", "Si", "Si", "Si", "Si", "C", "C", "C", "C", "C", "C", "C", "Si", "Si", "Si", "Si", "Si", "Si", "Si", "C", "C", "C", "C", "C", "C", "C", "Si", "Si", "Si", "Si", "Si", "Si", "Si", "C", "C", "C", "C", "C", "C", "C", "Si", "Si", "Si", "Si", "Si", "Si", "Si", "C", "C", "C", "C", "C", "C", "C", "Si", "Si", "Si", "Si", "Si", "Si", "Si", "Pt", "Pt", "Pt", "Te", "Te", "Te", "Te", "Te", "Te", "Te", "Te", "Pt", "Pt", "Pt", "Pt", "Pt", "Pt", "Pt", "Pt", "Te", "Te", "Te", "Te"], "cartesian_positions_angstrom": [[-2.429, -1.774, -16.226], [-3.186, 2.223, -16.102], [-4.496, -0.077, -16.066], [-1.122, 0.537, -16.07], [-5.317, 3.924, -16.038], [-1.832, 4.55, -15.903], [-5.921, -0.008, -13.717], [-1.626, 2.494, -13.66], [-3.206, 5.583, -13.639], [-4.6, 2.562, -13.625], [-4.536, -2.69, -13.604], [-0.112, 0.032, -13.603], [-3.06, 3.671, -12.308], [-6.213, -1.807, -12.293], [-1.444, 6.144, -12.276], [-6.158, 3.484, -12.22], [-4.326, 0.749, -12.211], [-1.806, 0.727, -12.2], [-3.151, -1.451, -12.188], [-3.08, 3.564, -10.428], [-6.157, -1.784, -10.418], [-1.528, 6.212, -10.406], [-6.151, 3.548, -10.378], [-4.61, 0.882, -10.364], [-1.545, 0.882, -10.362], [-3.086, -1.763, -10.352], [-1.539, 4.437, -9.769], [-4.611, 4.447, -9.76], [-6.159, -3.555, -9.759], [-6.149, 1.766, -9.752], [-3.08, 1.786, -9.743], [-1.533, -0.895, -9.737], [-4.626, -0.889, -9.73], [-1.539, 4.439, -7.886], [-4.614, 4.439, -7.88], [-6.153, -3.552, -7.88], [-6.155, 1.775, -7.876], [-3.077, 1.784, -7.87], [-1.533, -0.892, -7.866], [-4.625, -0.891, -7.861], [-1.537, 2.666, -7.232], [-3.079, 0.0, -7.232], [-3.076, 5.325, -7.232], [-6.152, -5.329, -7.229], [-4.617, 2.664, -7.23], [-4.615, -2.667, -7.23], [-6.159, -0.0, -7.228], [-4.616, -2.666, -5.346], [-6.158, 0.0, -5.344], [-3.078, 0.0, -5.347], [-4.617, 2.665, -5.346], [-0.0, 0.001, -5.345], [-1.538, 2.665, -5.347], [-3.078, 5.326, -5.347], [-6.154, -3.552, -4.714], [-1.54, 4.44, -4.713], [-4.617, -0.888, -4.716], [-6.154, 1.777, -4.714], [-1.539, -0.889, -4.716], [-3.077, 1.777, -4.716], [-4.616, 4.44, -4.714], [-6.153, -3.553, -2.831], [-1.538, 4.441, -2.831], [-4.615, -0.888, -2.831], [-6.153, 1.776, -2.831], [-1.538, -0.888, -2.831], [-3.077, 1.776, -2.831], [-4.615, 4.441, -2.831], [-1.538, 0.888, -2.204], [-3.077, 3.553, -2.204], [-6.153, -1.776, -2.204], [-1.538, 6.217, -2.204], [-3.077, -1.776, -2.204], [-4.615, 0.888, -2.204], [-6.153, 3.553, -2.204], [-1.538, 0.888, -0.317], [-3.077, 3.553, -0.317], [-6.153, -1.776, -0.317], [-1.538, 6.217, -0.317], [-3.077, -1.776, -0.317], [-4.615, 0.888, -0.317], [-6.153, 3.553, -0.317], [-4.615, -2.664, 0.314], [-6.153, 0.0, 0.314], [-3.077, 0.0, 0.314], [-4.615, 2.664, 0.314], [0.0, 0.0, 0.314], [-1.538, 2.664, 0.314], [-3.077, 5.329, 0.314], [-4.615, -2.664, 2.206], [-6.153, 0.0, 2.206], [-3.077, 0.0, 2.206], [-4.615, 2.664, 2.206], [0.0, 0.0, 2.206], [-1.538, 2.664, 2.206], [-3.077, 5.329, 2.206], [-1.538, 0.888, 2.831], [-3.077, 3.553, 2.831], [-6.153, -1.776, 2.831], [-1.538, 6.217, 2.831], [-3.077, -1.776, 2.831], [-4.615, 0.888, 2.831], [-6.153, 3.553, 2.831], [-1.538, 0.889, 4.722], [-3.073, 3.554, 4.724], [-6.153, -1.776, 4.722], [-1.536, 6.216, 4.723], [-3.076, -1.776, 4.724], [-4.615, 0.889, 4.726], [-6.154, 3.551, 4.729], [-6.155, -3.55, 5.343], [-1.534, 4.442, 5.347], [-4.617, -0.888, 5.343], [-6.154, 1.773, 5.35], [-1.535, -0.888, 5.338], [-3.076, 1.778, 5.34], [-4.613, 4.44, 5.343], [-1.532, -0.883, 7.232], [-4.617, -0.888, 7.239], [-3.077, 1.777, 7.238], [-4.612, 4.441, 7.243], [-6.159, -3.542, 7.244], [-1.533, 4.447, 7.249], [-6.16, 1.771, 7.259], [-3.075, -0.008, 7.844], [-4.617, 2.66, 7.847], [-4.614, -2.661, 7.853], [-3.068, 5.338, 7.854], [-6.159, -5.314, 7.86], [-1.547, 2.677, 7.863], [-6.146, -0.012, 7.894], [-3.068, -0.014, 9.731], [-3.073, 5.348, 9.753], [-4.608, -2.669, 9.76], [-4.616, 2.65, 9.773], [-6.155, -5.289, 9.784], [-1.568, 2.693, 9.785], [-6.132, -0.023, 9.828], [-4.6, 4.433, 10.32], [-3.082, 1.74, 10.328], [-6.163, 1.776, 10.354], [-6.167, -3.487, 10.371], [-1.534, -0.873, 10.4], [-4.557, -0.912, 10.469], [-1.56, 4.475, 10.48], [-1.42, -0.791, 12.696], [-4.076, -1.235, 12.771], [-1.74, 4.735, 12.823], [-3.112, 1.225, 12.869], [-4.379, 4.381, 12.861], [-6.25, -2.651, 12.878], [-6.525, 1.722, 12.886], [-4.786, 2.234, 15.904], [-1.717, 4.848, 15.758], [-4.02, -1.705, 15.752], [-0.933, 0.821, 15.843], [-5.573, 0.004, 16.984], [-2.466, 2.634, 16.982], [-4.79, -3.97, 16.972], [-1.718, -1.368, 16.976], [-4.021, 4.414, 18.427], [-7.101, 1.794, 18.426], [-3.246, 0.42, 18.422], [-6.326, -2.219, 18.448], [-4.786, 2.193, 19.569], [-1.715, 4.899, 19.631], [-4.013, -1.797, 19.575], [-0.943, 0.896, 19.664]]}, "structure_relaxed_in_r2scan": {"lattice_angstrom": [[-1.538, 7.993, 0.0], [-6.153, -5.329, 0.0], [2.504, -1.285, 38.664]], "species": ["Pt", "Pt", "Te", "Te", "Te", "Te", "Pt", "Pt", "Pt", "Pt", "Pt", "Pt", "Si", "Si", "Si", "Si", "Si", "Si", "Si", "C", "C", "C", "C", "C", "C", "C", "Si", "Si", "Si", "Si", "Si", "Si", "Si", "C", "C", "C", "C", "C", "C", "C", "Si", "Si", "Si", "Si", "Si", "Si", "Si", "C", "C", "C", "C", "C", "C", "C", "Si", "Si", "Si", "Si", "Si", "Si", "Si", "C", "C", "C", "C", "C", "C", "C", "Si", "Si", "Si", "Si", "Si", "Si", "Si", "C", "C", "C", "C", "C", "C", "C", "Si", "Si", "Si", "Si", "Si", "Si", "Si", "C", "C", "C", "C", "C", "C", "C", "Si", "Si", "Si", "Si", "Si", "Si", "Si", "C", "C", "C", "C", "C", "C", "C", "Si", "Si", "Si", "Si", "Si", "Si", "Si", "C", "C", "C", "C", "C", "C", "C", "Si", "Si", "Si", "Si", "Si", "Si", "Si", "C", "C", "C", "C", "C", "C", "C", "Si", "Si", "Si", "Si", "Si", "Si", "Si", "Pt", "Pt", "Pt", "Te", "Te", "Te", "Te", "Te", "Te", "Te", "Te", "Pt", "Pt", "Pt", "Pt", "Pt", "Pt", "Pt", "Pt", "Te", "Te", "Te", "Te"], "cartesian_positions_angstrom": [[-2.716, -1.925, -16.146], [-3.384, 2.125, -16.131], [-4.715, -0.146, -16.119], [-1.382, 0.338, -16.063], [-5.549, 3.743, -16.085], [-2.041, 4.417, -15.95], [-6.05, 0.018, -13.744], [-1.569, 2.804, -13.653], [-3.265, 5.625, -13.577], [-4.604, 2.436, -13.575], [-4.522, -2.88, -13.704], [-0.239, 0.12, -13.646], [-3.168, 3.686, -12.3], [-6.017, -1.768, -12.297], [-1.482, 6.243, -12.296], [-6.189, 3.383, -12.231], [-4.304, 0.611, -12.204], [-1.86, 0.964, -12.256], [-3.314, -1.546, -12.179], [-3.095, 3.576, -10.416], [-6.139, -1.778, -10.41], [-1.528, 6.228, -10.413], [-6.155, 3.538, -10.378], [-4.602, 0.868, -10.346], [-1.554, 0.909, -10.383], [-3.095, -1.771, -10.329], [-1.539, 4.445, -9.794], [-4.623, 4.447, -9.753], [-6.16, -3.555, -9.775], [-6.139, 1.759, -9.756], [-3.088, 1.791, -9.751], [-1.54, -0.877, -9.771], [-4.621, -0.889, -9.707], [-1.533, 4.442, -7.894], [-4.615, 4.438, -7.868], [-6.148, -3.549, -7.881], [-6.149, 1.773, -7.87], [-3.073, 1.788, -7.865], [-1.531, -0.883, -7.878], [-4.618, -0.89, -7.837], [-1.532, 2.668, -7.243], [-3.071, 0.005, -7.236], [-3.073, 5.33, -7.249], [-6.149, -5.326, -7.244], [-4.614, 2.666, -7.233], [-4.613, -2.668, -7.23], [-6.156, -0.0, -7.231], [-4.613, -2.667, -5.341], [-6.155, 0.002, -5.341], [-3.073, 0.002, -5.343], [-4.613, 2.664, -5.343], [0.003, 0.002, -5.348], [-1.533, 2.669, -5.348], [-3.073, 5.33, -5.352], [-6.152, -3.552, -4.718], [-1.538, 4.443, -4.718], [-4.614, -0.888, -4.719], [-6.152, 1.778, -4.717], [-1.535, -0.887, -4.72], [-3.073, 1.778, -4.719], [-4.612, 4.441, -4.718], [-6.153, -3.553, -2.831], [-1.538, 4.441, -2.831], [-4.615, -0.888, -2.831], [-6.153, 1.776, -2.831], [-1.538, -0.888, -2.831], [-3.077, 1.776, -2.831], [-4.615, 4.441, -2.831], [-1.538, 0.888, -2.204], [-3.077, 3.553, -2.204], [-6.153, -1.776, -2.204], [-1.538, 6.217, -2.204], [-3.077, -1.776, -2.204], [-4.615, 0.888, -2.204], [-6.153, 3.553, -2.204], [-1.538, 0.888, -0.317], [-3.077, 3.553, -0.317], [-6.153, -1.776, -0.317], [-1.538, 6.217, -0.317], [-3.077, -1.776, -0.317], [-4.615, 0.888, -0.317], [-6.153, 3.553, -0.317], [-4.615, -2.664, 0.314], [-6.153, 0.0, 0.314], [-3.077, 0.0, 0.314], [-4.615, 2.664, 0.314], [0.0, 0.0, 0.314], [-1.538, 2.664, 0.314], [-3.077, 5.329, 0.314], [-4.615, -2.664, 2.206], [-6.153, 0.0, 2.206], [-3.077, 0.0, 2.206], [-4.615, 2.664, 2.206], [0.0, 0.0, 2.206], [-1.538, 2.664, 2.206], [-3.077, 5.329, 2.206], [-1.538, 0.888, 2.831], [-3.077, 3.553, 2.831], [-6.153, -1.776, 2.831], [-1.538, 6.217, 2.831], [-3.077, -1.776, 2.831], [-4.615, 0.888, 2.831], [-6.153, 3.553, 2.831], [-1.538, 0.889, 4.716], [-3.074, 3.554, 4.718], [-6.154, -1.776, 4.716], [-1.537, 6.216, 4.718], [-3.076, -1.776, 4.718], [-4.616, 0.888, 4.719], [-6.154, 3.551, 4.722], [-6.156, -3.55, 5.346], [-1.535, 4.442, 5.351], [-4.617, -0.889, 5.345], [-6.155, 1.772, 5.353], [-1.535, -0.887, 5.342], [-3.077, 1.777, 5.342], [-4.614, 4.44, 5.345], [-1.53, -0.884, 7.224], [-4.615, -0.892, 7.229], [-3.078, 1.774, 7.228], [-4.61, 4.437, 7.233], [-6.159, -3.543, 7.235], [-1.533, 4.445, 7.243], [-6.159, 1.768, 7.25], [-3.074, -0.011, 7.85], [-4.616, 2.656, 7.856], [-4.611, -2.665, 7.859], [-3.07, 5.339, 7.864], [-6.157, -5.314, 7.869], [-1.549, 2.674, 7.871], [-6.143, -0.016, 7.902], [-3.065, -0.019, 9.721], [-3.073, 5.352, 9.75], [-4.603, -2.672, 9.747], [-4.614, 2.647, 9.766], [-6.152, -5.297, 9.78], [-1.564, 2.688, 9.779], [-6.132, -0.028, 9.82], [-4.597, 4.435, 10.328], [-3.081, 1.731, 10.33], [-6.164, 1.767, 10.357], [-6.16, -3.492, 10.37], [-1.535, -0.871, 10.424], [-4.55, -0.922, 10.482], [-1.565, 4.474, 10.486], [-1.411, -0.734, 12.718], [-4.054, -1.263, 12.782], [-1.756, 4.738, 12.82], [-3.146, 1.226, 12.86], [-4.394, 4.331, 12.856], [-6.263, -2.645, 12.884], [-6.524, 1.679, 12.889], [-4.82, 2.216, 15.916], [-1.748, 4.837, 15.764], [-4.056, -1.728, 15.746], [-0.968, 0.81, 15.849], [-5.598, -0.007, 16.993], [-2.491, 2.643, 16.979], [-4.82, -3.984, 16.983], [-1.748, -1.37, 16.984], [-4.031, 4.407, 18.442], [-7.128, 1.793, 18.453], [-3.245, 0.44, 18.438], [-6.348, -2.217, 18.461], [-4.788, 2.211, 19.598], [-1.731, 4.898, 19.64], [-4.007, -1.773, 19.529], [-0.948, 0.919, 19.67]]}}], "notes_on_the_results": {"notes": ["the search could add or remove atoms at the chemical potentials given, as if from a reservoir, and the interface energy includes what that gained; had the two crystals been their only source, with pure elements left over, the same cells would give 1.10 J/m², or less if those elements reacted in turn"]}, "run_times": ["structure search with the learned potential PET-MAD, 2 runs (149 to 168 atoms): 650 to 1,067 s each on 16 vCPUs (AMD EPYC).", "r²SCAN relaxation in our DFT code (168 atoms): 828 s on 16 vCPUs (Intel Xeon).", "r²SCAN single point in our DFT code (168 atoms): 1,030 s on 16 vCPUs (Intel Xeon)."]}